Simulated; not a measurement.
{"formula": "Ca2Pd6BiSb", "space_group": "C2/m", "property": "electric field gradients and quadrupole couplings", "method": {"name": "r²SCAN", "program": "our DFT code", "known_error": "In our tests on 74 crystals, 83 quadrupole couplings of various elements lay typically 10% from the measured ones, and within 25% four times in five, though small ones can be far off."}, "notes": ["The gradients are for atoms at rest. Vzz is the tensor's principal value of largest size. A coupling is the size of eQVzz/h, for the isotope's tabulated quadrupole moment Q (Stone, IAEA, INDC(NDS)-0833, 2021, and for Bi arXiv:2503.19488). A site's number counts its element's sites in the structure's order. The gradients are calculated with harder PAW data than usual, which can change the gradients at elements other than Bi by about a tenth.", "Spin–orbit coupling is left out, which can move the gradients at and beside Bi and Sb. In our tests it moved some heavy elements' by next to nothing, and Bi's in Bi₂Se₃ by over half."], "caution": "Some of these results are doubtful; see the notes after them.", "structure": {"cell": {"a": 12.007, "b": 5.533, "c": 7.934, "beta": 130.17}, "sites": [["Ca", "4i", 0.4954, 0, 0.2464], ["Pd", "4i", 0.1919, 0, 0.4442], ["Pd", "8j", 0.2439, 0.2487, 0.8051], ["Bi", "2a", 0, 0, 0], ["Sb", "2c", 0, 0, 0.5]], "relaxed_in": "r²SCAN", "starting_structure": "a calculated one from the Alexandria database"}, "values": {"sites": {"Ca": {"Vzz_1e21_V_per_m2": -1.65, "asymmetry": 0.93, "isotope": "43Ca", "quadrupole_coupling_size_MHz": 1.62, "highest_NQR_line_MHz": 0.316}, "Pd1": {"Vzz_1e21_V_per_m2": 10.7, "asymmetry": 0.0, "isotope": "105Pd", "quadrupole_coupling_size_MHz": 171, "highest_NQR_line_MHz": 51.3}, "Pd2": {"Vzz_1e21_V_per_m2": 6.92, "asymmetry": 0.54, "isotope": "105Pd", "quadrupole_coupling_size_MHz": 110, "highest_NQR_line_MHz": 31.5}, "Bi": {"Vzz_1e21_V_per_m2": 35.1, "asymmetry": 0.46, "Vzz_axis": "along c", "isotope": "209Bi", "quadrupole_coupling_size_MHz": 359, "highest_NQR_line_MHz": 58.8}, "Sb": {"Vzz_1e21_V_per_m2": 12.9, "asymmetry": 0.01, "isotope": "121Sb", "quadrupole_coupling_size_MHz": 169, "highest_NQR_line_MHz": 50.8}}}, "ground_state": {"method": "r²SCAN", "program": "our DFT code", "energy_above_hull_meV_per_atom": 88, "magnetic_order": "none"}, "notes_on_the_results": {"notes": ["By Löwdin's projections, Bi's p orbital along the axis of Vzz holds 1.06 electrons, and the two across it 1.22 each on average. These counts move charge from anions to cations, so they compare only between sites with like neighbours, and to about 0.03 electron. In our tests an imbalance of under 0.2 electron followed the gradient poorly.", "The gradient at Pd1 and Pd2 is what is left of large parts that cancel. In our repeats of gradients over 0.3 × 10²¹ V/m² that passed our other checks, our DFT code's and VASP's sizes differed by over a quarter at 3 of 36 sites of Pd and 12 of 55 of Pt.", "At Ca, Pd1, Pd2 and Sb, a coarser mesh of k-points may change the gradient by up to a quarter, or by 0.04 × 10²¹ V/m² where it is small.", "Where the asymmetry is near 1, Vzz's sign and axis say little."]}, "run_times": {"this_property": ["Our DFT code, r²SCAN single point with electric field gradients, 2 runs (10 atoms, 800 eV cutoff): 2.6 min (1,008 k-points) and 3.1 min (2,025 k-points) on 16 vCPUs (Intel Xeon).", "Our DFT code, r²SCAN single point (10 atoms, 480 k-points): 20 s on 16 vCPUs (Intel Xeon).", "Together these used 97 vCPU-minutes."]}}